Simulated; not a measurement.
{"formula": "KLi2SrH5", "space_group": "P4/mmm", "property": "relaxed structure and formation energy", "method": {"name": "r²SCAN", "program": "dft", "known_error": "On compounds other than oxides and halides in our tests, it missed measured formation enthalpies by 0.06 eV per atom and volumes by 1.6% on average. Its competing phases and elements may have used any of our builds. Put on one zero, their energies agreed within 0.13 meV per atom in nine of ten, but about one magnetic run in fifty ended in another state."}, "notes": ["A learned potential took the relaxation's first steps, and DFT finished it. No distortion of lower symmetry was looked for, except any that an order of spins or orbitals brings, so the crystal may be unstable against one.", "The hull is built from a list of measured and predicted phases of these elements, in the same method. Most of those were relaxed by a learned potential and then loosely by DFT, which in a few left the potential's cell as it was.", "The formation energy leaves out zero-point energy, which matters with so much hydrogen.", "A label such as H1 counts that element's sites, in the structure's order.", "The formation energy is relative to bcc K, bcc Li, fcc Sr (ferromagnetic in r²SCAN, unlike the real metal; the moments lower that metal by about 8 meV per Sr atom) and H₂ molecules.", "Our list of phases has no other structure of this formula, so none was compared.", "The gap in r²SCAN is typically 20 to 30% too narrow, by our tests."], "values": {"formation_energy_eV_per_atom": -0.468, "energy_above_hull_meV_per_atom": 38, "cohesive_energy_eV_per_atom": 2.41, "band_gap_eV": 1.16, "gap_is_direct": false, "least_direct_gap_eV": 2.41, "density_g_per_cm3": 1.94, "volume_Å3_per_atom": 13.82, "magnetic_order": "none", "dimensions_of_bonding": 3, "is_polar": false, "nearest_neighbours_Å": {"Li–H": 1.82, "Sr–H": 2.51, "K–H": 2.83}, "neighbours": {"K": "12 H (4 at 2.83 and 8 at 3.10 Å) [KH₁₂ cuboctahedron]", "Li": "5 H (1 at 1.82 and 4 at 2.08 Å) [LiH₅ square pyramid]", "Sr": "8 H at 2.51 Å [SrH₈ cube]", "H1": "2 Li at 1.82 Å (180° apart) and 4 K at 2.83 Å", "H2": "2 Li at 2.08 Å (149° apart), 2 Sr at 2.51 Å and 2 K at 3.10 Å"}, "shortest_distances_of_other_pairs_Å": {"K–Li": 3.36, "Li–Sr": 3.51, "Li–Li": 3.63, "K–Sr": 3.89, "K–K": 4.0, "Sr–Sr": 4.0}, "lowest_mixture_of_other_formulas": [{"formula": "LiSrH3", "space_group": "Pm-3m", "share_of_atoms": 0.556, "formation_energy_eV_per_atom": -0.607}, {"formula": "KH", "space_group": "Fm-3m", "share_of_atoms": 0.222, "formation_energy_eV_per_atom": -0.292, "structure_is_from": "the Materials Project"}, {"formula": "LiH", "space_group": "Fm-3m", "share_of_atoms": 0.222, "formation_energy_eV_per_atom": -0.468, "structure_is_from": "the Materials Project"}], "energy_above_that_mixture_meV_per_atom": 38}, "structure": {"cell": {"a": 3.999, "c": 7.779}, "sites": [["K", "1a", 0, 0, 0], ["Li", "2h", 0.5, 0.5, 0.2334], ["Sr", "1b", 0, 0, 0.5], ["H", "1c", 0.5, 0.5, 0], ["H", "4i", 0, 0.5, 0.3048]], "relaxed_in": "r²SCAN", "before_relaxation": {"source": "a calculated one from the Alexandria database", "space_group": "P4/mmm", "cell": {"a": 3.979, "c": 7.778}, "sites": [["K", "1a", 0, 0, 0], ["Li", "2h", 0.5, 0.5, 0.234], ["Sr", "1b", 0, 0, 0.5], ["H", "1c", 0.5, 0.5, 0], ["H", "4i", 0, 0.5, 0.3043]]}}, "notes_on_the_results": {"notes": ["Through its 5 H, Li shares edges with 4 Sr, and corners with 5 Li (Li–H–Li 149 to 180°). Through its 8 H, Sr shares edges with 8 Li and 4 Sr. That count leaves out K.", "No moments survive from a start with parallel spins.", "The band gap is indirect, from Γ to A. The least direct gap lies at Z."]}, "run_times": {"relaxation_and_ground_state": ["The learned potential PET-MAD, first guess at the structure, which DFT may not use (9 atoms): 11 s on 4 vCPUs (AMD EPYC).", "r²SCAN single point, 2 runs (9 atoms): 8 s (294 k-points) and 9 s (64 k-points, spin-polarised) on 4 vCPUs (Intel Xeon).", "r²SCAN relaxation (9 atoms, 64 k-points, 6 steps): 11 s on 4 vCPUs (Intel Xeon).", "r²SCAN single point with band energies, 3 runs (9 atoms, 64 k-points): from 4 s (bands at 5 k-points) to 11 s (bands at 70 k-points) on 4 vCPUs (Intel Xeon), summing to 23 s.", "Together these used 4.1 vCPU-minutes."]}}